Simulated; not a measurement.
{"formula": "Au2SbS2", "space_group": "C2/m", "property": "lattice thermal conductivity", "of": {"temperature_K": 300}, "method": {"name": "the phonons' Boltzmann equation by relaxation times, with three-phonon and isotope scattering, and wave-like tunnelling between branches, on forces from r²SCAN+rVV10", "program": "The DFT code and phono3py 4.13, with our own scripts for the force constants", "known_error": "In our tests near 300 K, some in PBEsol, crystals that were too anharmonic for this method or had imaginary modes came out at 0.3 to 4 times the measured value."}, "notes": ["The crystal is taken as perfectly ordered, and any mixing of its elements on one kind of site, as in a solid solution, would usually lower the conductivity, and greatly if their masses differ widely.", "An element's sites are numbered in the order in which the structure lists them.", "Wavevectors q are in the reciprocal axes of the conventional cell.", "The values leave out spin–orbit coupling.", "The remaining notes are on the crystal's structure and ground state.", "Without spin–orbit coupling, a narrow gap in r²SCAN+rVV10 of a compound of Sb, Te, Hg or Tl can be too wide as well as too narrow."], "caution": "Some of these results are doubtful; see the notes after them.", "structure": {"cell": {"a": 6.506, "b": 14.528, "c": 5.139, "beta": 94.18}, "sites": [["Au", "4e", 0.25, 0.25, 0], ["Au", "4h", 0, 0.1323, 0.5], ["Sb", "4i", 0.2101, 0, 0.9407], ["S", "8j", 0.2046, 0.3746, 0.7256]], "relaxed_in": "r²SCAN+rVV10", "starting_structure": "a calculated one, made by putting other elements into a structure from the Materials Project or the Crystallography Open Database and relaxing it with the learned potential PET-OMat"}, "values": {"conductivity_W_per_m_K": null}, "ground_state": {"method": "r²SCAN+rVV10", "program": "dft", "energy_above_hull_meV_per_atom": 34, "magnetic_order": "none"}, "notes_on_the_results": {"notes": ["The conductivity isn't settled, since the fitted force constants give imaginary phonons, among them one of 3i cm⁻¹ at q = (0, 2/5, 0) (in the Brillouin zone of C2/m), with 65% of its kinetic energy on Au (35% on Au2 and 31% on Au1), 23% on Sb and 12% on S, which may be the fit's error or a real instability.", "With the imaginary modes simply left out, phono3py gives 0.93 W/(m K) at 300 K, as a mean over directions, with principal values from 0.58 to 1.1. That is by relaxation times and tunnelling, and without four-phonon scattering. It may be far off, and counts as no value. In our test in DFT, five real crystals with modes of up to 110i cm⁻¹ came out at 0.3 to 1.9 times their measured conductivities.", "A separate calculation of its harmonic spectrum, by frozen waves, found no imaginary mode at its own wavevectors."]}, "run_times": {"this_property": ["Drawing of randomly displaced supercells: 1 s on 4 vCPUs (Intel Xeon).", "r²SCAN+rVV10 single point, 124 runs: from 6 s (40 atoms, 6 k-points) to 26 s (50 atoms, 12 k-points) on 16 vCPUs (AMD EPYC), summing to 27 min.", "r²SCAN+rVV10 single point, 22 runs (30 atoms): from 16 s (2×2×2 k-mesh) to 25 s (8 k-points) on 4 vCPUs, summing to 8.1 min.", "r²SCAN DFPT permittivity and Born charges with their ground state (10 atoms, 90 k-points, 720-point k-mesh for the density and further k-points of its own for the field's response): 3.0 min on 16 vCPUs (Intel Xeon).", "phono3py, harmonic phonons, after a fit of force constants to given forces (10 atoms, 990 q-points): 57 s on 16 vCPUs (AMD EPYC).", "phono3py, phonon Boltzmann transport by relaxation times with three-phonon scattering, after a fit of force constants to given forces (10 atoms, 990 q-points): 3.8 min on 16 vCPUs (AMD EPYC).", "Together these used 9.7 vCPU-hours."]}}